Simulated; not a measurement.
{"material": "amorphous SiO₂/largely crystalline HfO₂ with an oxide layer of 50% Mo and 50% Zr", "family": "dipole layers between amorphous silica and largely crystalline hafnia", "design": {"dopant": "Zr", "codopant": "Mo", "share": 50}, "added_cations_1e14_per_cm2": {"Mo": 3.63, "Zr": 3.63}, "method": "Learned potentials made this structure. NEP89 quenched the two films, and PET-MAD relaxed them, and then, with every mass set to 25 u, melted the middle of the stack at 5000 K, held it at 3200 K for 4.5 ps, cooled it to 1400 K in 9 ps and then to 100 K, and relaxed it. r²SCAN at 500 eV (PAW, Γ point, dipole correction) then relaxed it for up to 12 steps, towards 0.12 eV/Å. Atoms tagged 0 stayed where the potentials put them, and those tagged 2 moved as one body. The undoped stacks' and crystalline oxides' values were calculated beforehand in the DFT code, with the same PAW files. A threshold shift is the vacuum step of a blank, which is the same stack with a layer of HfO₂, less this stack's.", "check_against_measurements": "This method missed its check: for six elements, differences between mean shifts were 0.32 V off, where 0.25 was allowed and predicting no change gives 0.44. That supports a large change's direction, and not its size. The other quantities are unchecked. No measured shift was compared for Mo. No measured shift was compared for Zr.", "limits": "There is no silicon channel, gate metal or fixed charge, and the layer was put at the interface by hand. The potentials have no explicit long-range electrostatics. PET-MAD's energies favour large dipoles more than r²SCAN's do, so it probably exaggerates differences between layers. The slab's free faces can set its gap. The melt's height is fixed by an assumed volume for each oxide, which the added thickness mostly repeats.", "note": "This is one small glass. Its step scatters from glass to glass by 0.6 to 1.2 V, depending on the layer, so only the mean of many is a prediction. A state's shares are as the DFT code divides it among the atoms, and another division would give other shares.", "zero_of_the_shifts": "The blank only adds HfO₂ to HfO₂, which should shift nothing, yet its vacuum step lies 0.26 ± 0.05 V from that of the stack with no layer, for an unknown cause. So the zero of these shifts is unsure by about that much, and those from the blank were mostly more negative than the measured ones. This layer's mean shift is negative from the blank and positive from the stack with no layer, so the calculation doesn't show which way it moves a threshold.", "threshold_shift_of_all_cells_V": {"mean": -0.153, "standard_error": 0.071, "cells": 123, "mean_from_the_stack_with_no_layer": 0.115}, "r2SCAN": {"vacuum_step_hafnia_less_silica_eV": -2.598, "slab_gap_eV": 2.705, "highest_filled_state_shares": {"Si": 0.0, "O": 0.95, "Hf": 0.03, "Mo": 0.01, "Zr": 0.01}, "lowest_empty_state_shares": {"Si": 0.0, "O": 0.41, "Hf": 0.03, "Mo": 0.55, "Zr": 0.01}, "threshold_shift_V": 1.058, "largest_force_left_eV_per_angstrom": 0.109, "dopants": {"Mo": {"effective_coordination_number": 3.89, "oxygen_bond_angstrom": 1.773, "share_of_its_oxygens_on_Si": 0.06, "share_of_its_oxygens_on_Hf": 0.38}, "Zr": {"effective_coordination_number": 5.76, "oxygen_bond_angstrom": 2.105, "share_of_its_oxygens_on_Si": 0.13, "share_of_its_oxygens_on_Hf": 0.7}}, "Si_O_Si_bridges": 45, "oxygens_on_one_Si": 6, "O_O_bonds": 0}, "structure_from_the_learned_potentials": {"cell_angstrom": [10.5, 10.5, 31.0], "elements": "Si O Si O O O O Si Si Si O Si Si O O O O O Si O O O Si Si O O Si O O Si Si O Si O O O O O Si O O Si O O O O O Si Si O O O O Si Si O O O O O O Si Si O O O O Si O Si O O O Hf Hf O Hf Hf O Hf Hf O O O O O O O O O Hf Hf Hf O O O O O O O Hf Hf Hf Hf O O O O Hf O O O Hf O O Hf O O O O O Hf O O O O O Hf O O O O Hf O Hf Hf Hf Hf O O O O O Hf O O O Mo O O Mo O Zr Zr O O O O O O O O O O Mo O O O Zr Zr Mo O", "tags": "1111100100001101100111010101011000010011100001010010110000011100101110112221112112112111112221111212111212121111121222121121221211121111121112211111111111111111111111111111", "positions_angstrom": [[6.291, 6.751, 10.009], [10.201, 8.95, 13.64], [1.539, 4.087, 10.854], [3.669, 1.337, 12.751], [7.245, 0.263, 10.175], [4.228, 0.771, 6.365], [3.615, 0.023, 8.72], [10.165, 6.191, 10.483], [8.544, 1.323, 6.481], [1.654, 8.799, 6.986], [7.317, 7.693, 6.462], [6.32, 3.353, 6.517], [7.774, 4.494, 11.192], [7.257, 3.236, 10.323], [10.498, 6.438, 8.906], [6.768, 5.763, 11.202], [9.109, 4.979, 10.478], [3.289, 8.769, 6.816], [4.272, 9.977, 7.335], [6.587, 8.288, 10.29], [0.032, 0.79, 12.707], [8.446, 7.085, 13.782], [1.027, 1.058, 6.197], [5.872, 2.962, 9.548], [3.034, 5.487, 8.382], [4.947, 1.946, 10.399], [7.544, 6.204, 7.105], [9.696, 7.459, 11.376], [8.376, 9.32, 8.346], [5.022, 1.297, 11.893], [6.889, 3.214, 13.605], [3.107, 3.1, 7.491], [0.102, 6.146, 7.327], [7.594, 2.522, 5.933], [7.888, 10.376, 6.065], [7.513, 2.633, 14.95], [9.104, 5.886, 6.798], [1.35, 9.315, 8.527], [0.431, 1.25, 11.218], [9.783, 0.592, 10.247], [0.923, 5.528, 11.253], [2.081, 4.222, 8.027], [1.308, 1.248, 7.802], [0.946, 4.78, 7.019], [2.177, 1.953, 5.418], [0.803, 2.829, 11.563], [8.712, 1.345, 8.126], [6.804, 9.577, 11.202], [7.343, 9.203, 7.066], [6.665, 4.953, 6.525], [6.18, 2.083, 12.718], [1.139, 9.95, 5.938], [5.479, 10.238, 11.845], [3.921, 5.312, 9.746], [8.544, 0.18, 9.25], [5.803, 9.532, 7.457], [6.145, 2.661, 7.996], [0.892, 7.412, 6.677], [7.179, 6.339, 8.684], [7.997, 3.991, 12.714], [1.292, 3.683, 9.307], [10.445, 10.486, 14.104], [2.012, 0.276, 8.914], [4.918, 3.121, 5.68], [3.134, 4.495, 10.94], [10.025, 1.533, 5.836], [1.772, 0.71, 10.446], [9.09, 8.146, 12.747], [5.159, 4.378, 9.406], [3.613, 2.255, 6.191], [4.652, 6.725, 9.993], [8.037, 9.259, 12.198], [2.052, 9.621, 23.733], [9.058, 7.95, 24.863], [0.319, 5.513, 23.255], [0.576, 5.93, 21.233], [8.993, 2.578, 22.661], [0.496, 3.91, 20.038], [9.068, 4.523, 23.76], [3.593, 2.648, 20.077], [7.726, 1.76, 19.353], [7.309, 6.704, 24.991], [6.226, 10.01, 17.051], [7.325, 1.168, 22.475], [5.556, 1.557, 24.437], [3.974, 8.647, 20.803], [6.708, 8.873, 21.325], [6.358, 0.193, 19.383], [0.436, 2.984, 15.82], [5.571, 2.204, 20.692], [3.799, 0.222, 24.27], [7.3, 0.221, 24.282], [5.556, 7.958, 24.856], [8.805, 10.156, 20.241], [1.731, 1.98, 20.741], [3.964, 9.522, 14.686], [0.712, 0.083, 18.576], [3.811, 9.144, 25.573], [9.526, 5.253, 15.972], [9.059, 1.553, 24.453], [0.741, 1.06, 16.88], [4.77, 0.93, 17.641], [5.079, 10.34, 20.92], [3.819, 5.516, 23.253], [0.505, 8.934, 21.223], [2.058, 1.557, 24.435], [7.281, 5.528, 17.266], [2.047, 7.051, 23.056], [7.887, 5.879, 19.182], [3.958, 0.895, 22.365], [9.44, 2.209, 20.53], [3.706, 7.739, 17.026], [1.973, 2.622, 22.747], [5.569, 4.53, 23.75], [0.28, 3.634, 22.198], [0.298, 0.219, 24.28], [5.549, 7.05, 23.051], [3.808, 6.702, 24.994], [3.8, 0.625, 19.502], [0.304, 9.139, 25.582], [8.476, 8.256, 16.824], [0.23, 0.328, 20.438], [7.298, 9.142, 25.582], [3.757, 3.468, 22.163], [2.068, 4.527, 23.752], [0.309, 6.699, 25.0], [7.356, 3.682, 22.206], [7.324, 5.514, 23.253], [0.233, 1.073, 22.501], [1.816, 7.33, 19.034], [2.76, 1.042, 16.844], [5.558, 9.622, 23.721], [7.41, 0.888, 15.937], [2.341, 4.239, 19.758], [5.876, 4.136, 17.972], [8.677, 8.325, 21.332], [5.671, 2.654, 22.679], [2.055, 7.953, 24.862], [7.658, 3.783, 19.199], [8.955, 7.623, 19.539], [0.417, 2.823, 18.187], [9.061, 7.046, 23.055], [9.052, 9.617, 23.736], [1.98, 7.464, 21.017], [4.247, 2.907, 18.244], [3.687, 6.161, 21.352], [1.724, 5.356, 16.783], [5.552, 8.718, 14.437], [5.53, 7.94, 12.941], [1.344, 0.313, 14.901], [0.208, 4.359, 16.902], [5.677, 5.338, 19.549], [7.656, 9.193, 18.414], [5.468, 7.121, 20.753], [1.083, 8.312, 16.453], [4.676, 4.9, 16.488], [7.464, 6.308, 21.274], [9.956, 5.08, 18.634], [5.089, 1.351, 15.63], [6.476, 7.635, 18.986], [3.322, 6.034, 14.304], [6.529, 2.172, 17.593], [3.088, 3.239, 14.702], [5.728, 4.376, 13.898], [4.146, 4.647, 14.813], [6.022, 7.332, 15.514], [6.869, 9.947, 14.497], [9.456, 0.493, 15.321], [3.344, 1.03, 14.708], [7.968, 6.784, 15.716], [2.114, 7.234, 17.257], [8.548, 0.744, 17.773]]}, "structure_after_r2SCAN": {"cell_angstrom": [10.5, 10.5, 31.0], "elements": "Si O Si O O O O Si Si Si O Si Si O O O O O Si O O O Si Si O O Si O O Si Si O Si O O O O O Si O O Si O O O O O Si Si O O O O Si Si O O O O O O Si Si O O O O Si O Si O O O Hf Hf O Hf Hf O Hf Hf O O O O O O O O O Hf Hf Hf O O O O O O O Hf Hf Hf Hf O O O O Hf O O O Hf O O Hf O O O O O Hf O O O O O Hf O O O O Hf O Hf Hf Hf Hf O O O O O Hf O O O Mo O O Mo O Zr Zr O O O O O O O O O O Mo O O O Zr Zr Mo O", "tags": "1111100100001101100111010101011000010011100001010010110000011100101110112221112112112111112221111212111212121111121222121121221211121111121112211111111111111111111111111111", "positions_angstrom": [[6.29, 6.726, 10.008], [10.18, 8.854, 13.55], [1.532, 4.072, 10.852], [3.648, 1.259, 12.71], [7.234, 0.266, 10.163], [4.228, 0.771, 6.365], [3.615, 0.023, 8.72], [10.152, 6.142, 10.464], [8.544, 1.323, 6.481], [1.654, 8.799, 6.986], [7.317, 7.693, 6.462], [6.32, 3.353, 6.517], [7.771, 4.458, 11.208], [7.235, 3.207, 10.345], [10.498, 6.438, 8.906], [6.793, 5.75, 11.207], [9.122, 4.904, 10.494], [3.289, 8.769, 6.816], [4.272, 9.977, 7.335], [6.581, 8.27, 10.249], [0.044, 0.749, 12.7], [8.387, 7.017, 13.723], [1.027, 1.058, 6.197], [5.861, 2.952, 9.544], [3.034, 5.487, 8.382], [4.93, 1.93, 10.386], [7.544, 6.204, 7.105], [9.635, 7.405, 11.326], [8.376, 9.32, 8.346], [5.005, 1.233, 11.852], [6.873, 3.09, 13.602], [3.107, 3.1, 7.491], [0.102, 6.146, 7.327], [7.594, 2.522, 5.933], [7.888, 10.376, 6.065], [7.485, 2.467, 14.94], [9.104, 5.886, 6.798], [1.35, 9.315, 8.527], [0.427, 1.237, 11.213], [9.77, 0.582, 10.26], [0.916, 5.514, 11.253], [2.081, 4.222, 8.027], [1.308, 1.248, 7.802], [0.946, 4.78, 7.019], [2.177, 1.953, 5.418], [0.794, 2.814, 11.563], [8.712, 1.345, 8.126], [6.79, 9.556, 11.153], [7.343, 9.203, 7.066], [6.665, 4.953, 6.525], [6.177, 1.971, 12.7], [1.139, 9.95, 5.938], [5.444, 10.172, 11.79], [3.914, 5.303, 9.748], [8.544, 0.18, 9.25], [5.803, 9.532, 7.457], [6.145, 2.661, 7.996], [0.892, 7.412, 6.677], [7.179, 6.339, 8.684], [7.957, 3.934, 12.739], [1.285, 3.681, 9.304], [10.419, 10.37, 14.04], [2.012, 0.276, 8.914], [4.918, 3.121, 5.68], [3.126, 4.474, 10.938], [10.025, 1.533, 5.836], [1.769, 0.704, 10.447], [9.035, 8.079, 12.686], [5.158, 4.375, 9.418], [3.613, 2.255, 6.191], [4.652, 6.706, 10.014], [8.004, 9.221, 12.164], [1.963, 9.278, 23.65], [8.969, 7.606, 24.78], [0.23, 5.17, 23.172], [0.494, 5.597, 21.148], [8.909, 2.239, 22.583], [0.417, 3.61, 19.95], [8.979, 4.18, 23.677], [3.514, 2.313, 20.002], [7.621, 1.474, 19.298], [7.22, 6.361, 24.908], [6.174, 9.74, 16.951], [7.231, 0.826, 22.397], [5.468, 1.214, 24.354], [3.9, 8.32, 20.738], [6.632, 8.546, 21.28], [6.293, -0.128, 19.316], [0.439, 2.753, 15.731], [5.504, 1.875, 20.62], [3.71, -0.122, 24.187], [7.212, -0.122, 24.199], [5.467, 7.614, 24.774], [8.733, 9.816, 20.182], [1.646, 1.65, 20.67], [3.926, 9.355, 14.581], [0.655, -0.165, 18.515], [3.722, 8.8, 25.49], [9.434, 4.981, 15.866], [8.97, 1.21, 24.37], [0.702, 0.828, 16.824], [4.7, 0.639, 17.552], [5.022, 10.003, 20.842], [3.73, 5.173, 23.17], [0.449, 8.613, 21.152], [1.969, 1.214, 24.352], [7.183, 5.262, 17.183], [1.958, 6.707, 22.973], [7.812, 5.583, 19.086], [3.893, 0.55, 22.286], [9.351, 1.884, 20.457], [3.583, 7.59, 16.879], [1.875, 2.284, 22.666], [5.48, 4.187, 23.667], [0.189, 3.3, 22.124], [0.209, -0.124, 24.197], [5.46, 6.706, 22.968], [3.72, 6.359, 24.911], [3.742, 0.308, 19.429], [0.215, 8.796, 25.499], [8.415, 7.955, 16.739], [0.138, 0.005, 20.365], [7.209, 8.799, 25.499], [3.671, 3.124, 22.091], [1.979, 4.184, 23.669], [0.22, 6.355, 24.917], [7.267, 3.338, 22.138], [7.235, 5.17, 23.17], [0.145, 0.744, 22.428], [1.795, 7.049, 18.951], [2.712, 0.793, 16.79], [5.469, 9.279, 23.638], [7.369, 0.689, 15.884], [2.261, 3.908, 19.685], [5.792, 3.862, 17.881], [8.601, 7.998, 21.251], [5.58, 2.314, 22.608], [1.966, 7.61, 24.779], [7.569, 3.5, 19.144], [8.888, 7.302, 19.466], [0.326, 2.567, 18.088], [8.973, 6.703, 22.972], [8.963, 9.274, 23.653], [1.914, 7.14, 20.934], [4.194, 2.608, 18.192], [3.608, 5.822, 21.28], [1.631, 5.155, 16.671], [5.528, 8.561, 14.373], [5.516, 7.826, 12.862], [1.319, 0.106, 14.855], [0.133, 4.117, 16.801], [5.579, 5.049, 19.457], [7.596, 8.905, 18.313], [5.393, 6.789, 20.672], [0.943, 8.101, 16.442], [4.526, 4.702, 16.501], [7.378, 5.968, 21.191], [9.886, 4.796, 18.537], [5.035, 1.148, 15.585], [6.404, 7.359, 18.931], [3.233, 5.839, 14.26], [6.472, 1.895, 17.538], [3.039, 3.045, 14.676], [5.693, 4.215, 13.955], [4.066, 4.47, 14.798], [5.961, 7.133, 15.42], [6.84, 9.799, 14.429], [9.426, 0.341, 15.272], [3.3, 0.852, 14.626], [7.886, 6.521, 15.6], [2.024, 7.013, 17.16], [8.468, 0.446, 17.734]]}, "run_times": ["melt and quench of 2 cells with the learned potential PET-MAD, 64 runs (172 atoms): 2,144 to 6,633 s each on 4 vCPUs (AMD EPYC, Intel Xeon).", "r²SCAN relaxation, 127 runs (172 atoms): 118 to 975 s each on 16 vCPUs (AMD EPYC, Intel Xeon).", "HSE06 single point, 4 runs (172 atoms): 532 to 841 s each on 16 vCPUs (AMD EPYC)."]}